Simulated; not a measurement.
{"formula": "Ga2O3", "space_group": "R-3c", "property": "a dopant's or impurity's charge states, levels and formation energy", "of": {"defect": "Ca on Ga's site"}, "series": ["Guests on Ga's site in Ga2O3 (R-3c)", "Ca on Ga's site in different crystals"], "results": {"r²SCAN": {"method": {"name": "r²SCAN supercell at one k-point, searched from several starting structures in PBEsol, corrected for its size, and set against HSE06's band edges, with the energies of the states that are stable or nearly so from a larger supercell of 190 atoms", "program": "VASP 6.6.1 for the supercells and the alignment of the band edges, and our DFT code for the host's permittivities, gap in HSE06 and competing phases, with our own scripts for the search, the relaxations and the size correction", "known_error": "As it's run here, 23 levels of single acceptors were 0.20 eV from measured ones on average, or 48% of their mean depth, and mostly too deep. It gave no value for 1 more, which may be the harder ones. The tests of the method as it's run here weren't blind: the calculation, and our rules for which values count, were refined after results on those cases had been seen, though nothing was fitted to them. With earlier builds and no larger supercell, a blind test missed our pass mark on 15 acceptors, whose depths were 0.20 eV from measured ones on average (75% of the mean depth), and mostly too large. Localised holes have come out as much as 0.8 eV too deep, which for Zn in Ga₂O₃ was 108% of the measured depth. Formation energies were checked only for 8 interstitial 3d metals in Si, and were 0.43 eV (16%) from measured ones on average, and mostly too low.", "formation_energies": "They are VASP's, all lowered by 0.13 eV, which is our DFT code's difference from it on single points at a charge of −1, each with its own elements. That is because VASP's PAW files here are lighter."}, "values": {"host_band_gap_in_HSE06_eV": 4.64, "stable_charges": [1, 0, -1], "further_charges_may_be_stable": true, "transition_levels": [{"charges": "+1/0", "above_valence_band_eV": null, "below_conduction_band_eV": null}, {"charges": "0/-1", "rests_on": "the carrier's orbital in the distorted cell without it, which avoids self-interaction", "above_valence_band_eV": 1.25, "below_conduction_band_eV": 3.39, "kind": "hole localised at the defect"}], "formation_energy_with_fermi_level_at_valence_band_top_eV": {"+1": 2.79, "0": 3.04, "-1": 4.29}, "formation_energy_with_fermi_level_in_mid_gap_eV": 1.97, "growth_for_these_energies": {"favours_the_defect": "most", "chemical_potentials_from_elements_at_0_K_eV": {"Ca": -5.74, "Ga": -3.53}, "in_equilibrium_with": ["O₂ gas at 1000 K and 1 bar", "solid CaGa₂O₄ from the Materials Project"]}, "unpaired_electrons": {"+1": 0, "0": 1, "-1": 0}, "capture_of_a_carrier": {"charge_before": 0, "captures": "electron", "zero_phonon_line_eV": 3.39, "relaxation_energy_eV": 1.21, "mean_phonon_energy_meV": 67, "huang_rhys_factor": 18.0, "classical_barrier_to_nonradiative_capture_eV": 0.97, "emission_peak_if_radiative_eV": 2.17, "emission_width_at_300_K_eV": 0.73}}, "bader_charges": {"method": "Bader's partition of r²SCAN's density in our DFT code, on VASP's structures and spins, in units of e. They are usually much smaller than formal charges.", "by_the_cell's_charge": {"+3": {"guest": 1.55, "atom_that_it_replaces": 2.01, "nearest_neighbours": [{"element": "O", "count": 6, "mean_charge": -1.04, "in_the_perfect_crystal": -1.34}]}, "+1": {"guest": 1.55, "atom_that_it_replaces": 2.01, "nearest_neighbours": [{"element": "O", "count": 6, "mean_charge": -1.25, "in_the_perfect_crystal": -1.34}]}, "−1": {"guest": 1.54, "atom_that_it_replaces": 2.01, "nearest_neighbours": [{"element": "O", "count": 6, "mean_charge": -1.36, "in_the_perfect_crystal": -1.34}]}}}, "second_code": {"method": "Our DFT code repeated the stable states in r²SCAN as single points on VASP's structures and spins, with its own PAW files and its own energies of the elements. It then searched each for a lower electronic state, with the spin free and the atoms held. The structures, the band edges, any change in a larger supercell and any hydrogen-like estimate are taken from the first calculation, so those aren't checked. For a localised carrier only the closed shell at its structure was repeated, since its energy is taken from that.", "levels_above_valence_band": {"(0/−1)": {"VASP_eV": 1.25, "dft_eV": 1.23, "difference_as_percent_of_the_gap": -0.5}}, "formation_energy_from_the_elements_in_mid_gap": {"VASP_eV": -0.11, "dft_eV": -0.24, "difference_as_percent": -123.6}, "search_by_charge": {"+3": "It found no state more than 0.05 eV lower.", "+1": "It found no state more than 0.05 eV lower.", "−1": "It found no state more than 0.05 eV lower."}}}, "HSE06": {"method": {"name": "HSE06 supercell at one k-point, with the atoms relaxed from where r²SCAN left them after a search in PBEsol, and corrected for its size, with r²SCAN's changes of energy in a larger supercell of 190 atoms", "program": "Our DFT code, after the semilocal runs in VASP 6.6.1, with our own scripts for the search, the relaxations and the size correction", "known_error": "As it's run here, 22 levels of single acceptors were 0.12 eV from measured ones on average, or 29% of their mean depth. It gave no value for 2 more, which may be the harder ones. The tests of the method as it's run here weren't blind: the calculation, and our rules for which values count, were refined after results on those cases had been seen, though nothing was fitted to them. It usually binds a localised hole less deeply than the study in r²SCAN does."}, "values": {"host_band_gap_eV": 4.64, "stable_charges": [1, -1], "further_charges_may_be_stable": true, "transition_levels": [{"charges": "+1/-1", "above_valence_band_eV": 0.89, "below_conduction_band_eV": 3.75}]}}, "DD-RSH-CAM": {"method": {"name": "DD-RSH-CAM supercell at one k-point, with the atoms relaxed from where r²SCAN left them after a search in PBEsol, and corrected for its size, with r²SCAN's changes of energy in a larger supercell of 190 atoms", "program": "Our DFT code, after the semilocal runs in VASP 6.6.1, with our own scripts for the search, the relaxations and the size correction", "known_error": "As it's run here, 20 levels of single acceptors were 0.53 eV from measured ones on average, or 122% of their mean depth, and mostly too deep. We count that as a miss. It gave no value for 4 more, which may be the harder ones. The tests of the method as it's run here weren't blind: the calculation, and our rules for which values count, were refined after results on those cases had been seen, though nothing was fitted to them. Localised holes have come out over 1 eV too deep, which for Li in MgO is over 150% of the measured depth."}, "values": {"host_band_gap_eV": 5.89, "stable_charges": [1, -1], "further_charges_may_be_stable": true, "transition_levels": [{"charges": "+1/-1", "above_valence_band_eV": 1.81, "below_conduction_band_eV": 4.08}]}}}, "agreement": "The functionals r²SCAN, HSE06 and DD-RSH-CAM agree that this defect can turn positive (a donor level) or negative (an acceptor level), but not on its charges: in r²SCAN it is stable at a charge of +1, 0 and −1; in HSE06 and DD-RSH-CAM at +1 and −1. A level counts here however deep it is, and needn't dope the crystal. Further charges may be stable in each. The one level that can be compared is (+1/−1): HSE06 and DD-RSH-CAM put it 19% and 31% of the way up their gaps, and differ by 12% of the gap. Levels that aren't settled in r²SCAN are left out of this comparison, and may differ more. These results aren't independent: the hybrids start from r²SCAN's structures and spins, or from each other's, and try no other charge, and r²SCAN takes HSE06's band edges.", "formation_energy_from_the_elements_in_mid_gap": {"about": "The guest comes from its element at 0 K, and any atom that it replaces returns to its own, so no compound limits their chemical potentials. The Fermi level is in the middle of HSE06's gap, and each method has its own lowest charge there. The elements have r²SCAN's structures and magnetic orders in each method, but for weak moments and moves worth under 0.05 eV, and any change that r²SCAN found in a larger supercell is added in each. Unless it's noted otherwise, the r²SCAN and rev-vdW-DF2 values are VASP's, shifted by our DFT code's difference from it on single points in r²SCAN. The HSE06 value comes from the same code and supercells as its levels, with no dispersion forces. The rev-vdW-DF2 value comes from single points in VASP on r²SCAN's structures and spins, at each charge within 0.5 eV of the lowest in r²SCAN. HSE06's and rev-vdW-DF2's formation energies haven't been checked against measurements.", "r²SCAN": {"program": "VASP, shifted towards our DFT code", "charge": -1, "energy_eV": -0.24}, "HSE06": {"program": "our DFT code", "charge": -1, "energy_eV": -0.15, "by_charge_with_fermi_level_at_valence_band_top_eV": {"+1": 0.4, "−1": 2.17}}, "rev-vdW-DF2": {"program": "VASP, shifted towards our DFT code", "charge": -1, "energy_eV": -0.33}, "agreement": {"on_the_sign": "they agree", "spread_eV": 0.18, "spread_as_percent_of_the_mean_size": 75}}, "explaining_quantities": {"about": "These are for the first supercell, and the charges that came out stable, except those whose energy is only an estimate. Each functional relaxes from the last one's structure, and stops once it's predicted to gain under 8 meV more (16 in r²SCAN, after its first step), so distances may be a few hundredths of an Å off its own minimum, or still the last one's. One k-point can split bonds that should be equal, by as much as 6% for a soft centre in a narrow gap, and so a splitting of that size doesn't show a real distortion. A guest's move off its site may be false too. Orbitals are Kohn–Sham ones at the supercell's one k-point, which misses the band edges, and count from that functional's own valence-band top with no correction for the cell's charge, so they aren't transition levels. The nearest atoms needn't all be bonded.", "host_band_edges_on_r²SCAN's_structure_with_the_mean_potentials_aligned": {"r²SCAN": {"valence_band_top_eV": 0.0, "conduction_band_bottom_eV": 3.54}, "HSE06": {"valence_band_top_eV": -0.8, "conduction_band_bottom_eV": 3.83}}, "host_static_permittivity_in_r²SCAN_principal_values": [12.3, 12.3, 18.1], "r²SCAN": {"moments_and_shares": "within VASP's atomic spheres", "nearest_atoms_of_the_replaced_atom_Å": {"O": [1.93, 1.93, 1.93, 2.07, 2.07, 2.07]}, "by_charge": {"+3": {"is_settled": false, "nearest_atoms_Å": {"O": [2.11, 2.14, 2.16, 2.26, 2.26, 2.3]}, "guest_off_its_site_Å": 0.32, "largest_move_of_a_host_atom_Å": 1.9, "the_cell's_moment_μB": 0, "highest_filled_orbital": {"eV": 0.08, "percent_on_the_guest": 2}, "lowest_empty_orbital": {"eV": 3.01, "percent_on_the_guest": 1}}, "+1": {"nearest_atoms_Å": {"O": [2.13, 2.18, 2.19, 2.25, 2.27, 2.3]}, "guest_off_its_site_Å": 0.12, "largest_move_of_a_host_atom_Å": 1.2, "the_cell's_moment_μB": 0, "highest_filled_orbital": {"eV": 0.14, "percent_on_the_guest": 2}, "lowest_empty_orbital": {"eV": 3.78, "percent_on_the_guest": 3}}, "0": {"nearest_atoms_Å": {"O": [2.13, 2.14, 2.2, 2.3, 2.3, 2.34]}, "guest_off_its_site_Å": 0.23, "largest_move_of_a_host_atom_Å": 0.43, "percent_of_the_trapped_carrier_on_the_guest": 3}, "-1": {"nearest_atoms_Å": {"O": [2.14, 2.14, 2.14, 2.31, 2.31, 2.31]}, "guest_off_its_site_Å": 0.15, "largest_move_of_a_host_atom_Å": 0.28, "the_cell's_moment_μB": 0, "highest_filled_orbital": {"eV": 0.22, "percent_on_the_guest": 2}, "lowest_empty_orbital": {"eV": 4.87, "percent_on_the_guest": 0}}}}, "HSE06": {"moments_and_shares": "Hirshfeld's and Voronoi's, in our DFT code", "nearest_atoms_of_the_replaced_atom_Å": {"O": [1.93, 1.93, 1.93, 2.07, 2.07, 2.07]}, "by_charge": {"+2": {"is_settled": false, "nearest_atoms_Å": {"O": [2.18, 2.21, 2.22, 2.26, 2.28, 2.3]}, "guest_off_its_site_Å": 0.19, "largest_move_of_a_host_atom_Å": 1.19, "the_cell's_moment_μB": 1, "moment_on_the_guest_μB": 0.02, "highest_filled_orbital": {"eV": -0.01, "percent_on_the_guest": 1}, "lowest_empty_orbital": {"eV": 1.99, "percent_on_the_guest": 2}}, "+1": {"nearest_atoms_Å": {"O": [2.12, 2.17, 2.2, 2.26, 2.27, 2.29]}, "guest_off_its_site_Å": 0.14, "largest_move_of_a_host_atom_Å": 1.2, "the_cell's_moment_μB": 0, "highest_filled_orbital": {"eV": 0.07, "percent_on_the_guest": 2}, "lowest_empty_orbital": {"eV": 5.64, "percent_on_the_guest": 4}}, "-1": {"nearest_atoms_Å": {"O": [2.12, 2.12, 2.12, 2.3, 2.3, 2.3]}, "guest_off_its_site_Å": 0.16, "largest_move_of_a_host_atom_Å": 0.27, "the_cell's_moment_μB": 0, "highest_filled_orbital": {"eV": 0.13, "percent_on_the_guest": 2}, "lowest_empty_orbital": {"eV": 5.99, "percent_on_the_guest": 0}}}}, "DD-RSH-CAM": {"moments_and_shares": "Hirshfeld's and Voronoi's, in our DFT code", "nearest_atoms_of_the_replaced_atom_Å": {"O": [1.93, 1.93, 1.93, 2.07, 2.07, 2.07]}, "by_charge": {"+3": {"is_settled": false, "nearest_atoms_Å": {"O": [2.11, 2.13, 2.15, 2.22, 2.25, 2.3]}, "guest_off_its_site_Å": 0.26, "largest_move_of_a_host_atom_Å": 1.95, "the_cell's_moment_μB": 0, "highest_filled_orbital": {"eV": 0.03, "percent_on_the_guest": 1}, "lowest_empty_orbital": {"eV": 6.55, "percent_on_the_guest": 6}}, "+2": {"is_settled": false, "nearest_atoms_Å": {"O": [2.17, 2.22, 2.23, 2.27, 2.28, 2.28]}, "guest_off_its_site_Å": 0.17, "largest_move_of_a_host_atom_Å": 1.18, "the_cell's_moment_μB": 1, "moment_on_the_guest_μB": 0.02, "highest_filled_orbital": {"eV": -0.01, "percent_on_the_guest": 0}, "lowest_empty_orbital": {"eV": 3.83, "percent_on_the_guest": 4}}, "+1": {"nearest_atoms_Å": {"O": [2.13, 2.18, 2.22, 2.27, 2.28, 2.31]}, "guest_off_its_site_Å": 0.16, "largest_move_of_a_host_atom_Å": 1.21, "the_cell's_moment_μB": 0, "highest_filled_orbital": {"eV": 0.03, "percent_on_the_guest": 1}, "lowest_empty_orbital": {"eV": 7.04, "percent_on_the_guest": 3}}, "-1": {"nearest_atoms_Å": {"O": [2.13, 2.13, 2.13, 2.3, 2.3, 2.3]}, "guest_off_its_site_Å": 0.17, "largest_move_of_a_host_atom_Å": 0.27, "the_cell's_moment_μB": 0, "highest_filled_orbital": {"eV": 0.1, "percent_on_the_guest": 1}, "lowest_empty_orbital": {"eV": 7.31, "percent_on_the_guest": 0}}}}}, "structure": {"host": {"relaxed_in": "r²SCAN", "relaxed_by": "our DFT code", "cell": {"a": 4.986, "c": 13.444}, "sites": [["Ga", "12c", 0, 0, 0.1446], ["O", "18e", 0.3036, 0, 0.25]], "starting_structure": "a measured one from the Crystallography Open Database"}, "defect_in_r²SCAN": {"supercell_vectors_Å": [[-4.986, -8.635, 0.0], [-9.971, 0.0, 0.0], [-4.986, -2.878, -8.962]], "the_16_nearest_atoms_from_the_guest_by_charge_Å": {"+3, not settled": [["O", -1.83, 0.48, -0.93], ["O", -0.6, -1.26, 1.62], ["O", 1.08, 0.34, -1.83], ["O", 1.73, 0.25, 1.42], ["O", -0.7, 1.56, 1.48], ["O", 1.21, 1.63, -1.1], ["Ga", 0.16, 0.26, 2.81], ["O", -1.23, -2.45, -0.81], ["Ga", 0.1, -2.8, 0.77], ["Ga", -2.36, 1.72, 0.54], ["Ga", -2.38, -1.11, -1.73], ["Ga", 2.71, 1.66, 0.65], ["O", -0.77, -1.1, -3.06], ["Ga", -2.38, -1.22, 2.26], ["O", -1.56, 3.05, -0.86], ["O", 1.89, -2.69, 1.33]], "+1": [["O", -1.98, 0.23, -0.77], ["O", 1.16, 1.7, -0.71], ["O", 1.11, -0.89, -1.67], ["O", -0.73, -1.38, 1.62], ["O", 1.6, 0.07, 1.61], ["O", -0.82, 1.39, 1.63], ["Ga", 0.03, 0.03, 2.9], ["Ga", -2.49, 1.5, 0.7], ["Ga", 2.5, 1.52, 0.76], ["Ga", -0.04, -2.94, 0.85], ["O", -1.37, -2.7, -0.71], ["O", 1.55, -0.07, -2.84], ["Ga", -2.52, -1.37, -1.57], ["Ga", 0.02, 2.95, -1.53], ["O", -1.71, 2.82, -0.69], ["O", 3.33, 0.22, -0.73]], "0": [["O", 1.21, 1.63, -0.66], ["O", 0.94, -1.81, -0.65], ["O", -2.09, 0.18, -0.66], ["O", -0.75, 1.35, 1.7], ["O", -0.71, -1.39, 1.69], ["O", 1.63, 0.02, 1.68], ["Ga", 0.07, -0.01, 2.97], ["Ga", -2.45, 1.48, 0.91], ["Ga", 0.09, -2.89, 0.82], ["Ga", 2.56, 1.44, 0.81], ["O", -1.66, 2.71, -0.61], ["O", -0.91, -1.41, -2.78], ["O", -0.65, 1.52, -2.8], ["Ga", 0.09, 2.92, -1.44], ["O", -1.45, -2.86, -0.61], ["Ga", -2.51, -1.52, -1.5]], "-1": [["O", 0.88, -1.81, -0.73], ["O", -2.01, 0.15, -0.73], ["O", 1.13, 1.67, -0.73], ["O", 1.6, 0.04, 1.66], ["O", -0.76, -1.4, 1.66], ["O", -0.83, 1.36, 1.66], ["Ga", 0.0, 0.0, 2.92], ["Ga", 0.02, -2.89, 0.74], ["Ga", -2.51, 1.43, 0.75], ["Ga", 2.49, 1.46, 0.74], ["Ga", 2.53, -1.47, -1.52], ["Ga", -2.54, -1.46, -1.52], ["Ga", 0.01, 2.93, -1.52], ["O", -1.51, -2.86, -0.67], ["O", 3.24, 0.13, -0.67], ["O", -1.72, 2.75, -0.67]]}}}, "notes": {"on all the methods": ["Charges from +3 to −1 were calculated, in a supercell of 80 atoms whose images lie 10.0 Å apart. There, at one mean-value k-point, away from Γ, VASP relaxed 81 defect structures with PBEsol, and then, with r²SCAN, the best at each charge that the defect held. A relaxation stops, often at its first step in the second functional, once it is predicted to gain under 4 meV more in the first or 8 meV in the second (16 after its first step), and that gain is counted. One that runs out of steps may have up to 50 meV left. The size correction (after Kumagai and Oba) uses a static permittivity of 12.3 to 18.1 by axis. Of the structures in PBEsol, 40 began from random distortions, at charges of +3, +2, +1 and −1, and 16 of these came to no usable end. Where PBEsol left other forms near the best there, the lowest few were relaxed in r²SCAN too. That stage, with its finds carried to nearby charges, lowered the first supercell's own state by 0.09 eV at +1. Since the first supercell's size can decide between close structures, one more of them, at a charge of +1, was relaxed in r²SCAN in a larger one too. No clearly lower state came of that.", "Only the nearest neighbours are listed, so longer bonds may be left out.", "Every value leaves out spin–orbit coupling, which in r²SCAN hardly changes the host's gap.", "The host was relaxed with its symmetry kept. On a coarser k-mesh that both codes took, VASP's gap with the supercell's PAW files differs from our DFT code's in HSE06 by −0.019 eV (−0.4%), and in DD-RSH-CAM by −0.041 eV (−0.7%). The conduction-band bottom is set by our DFT code's gap, so depths below it from VASP's cells would change by as much against VASP's own.", "DD-RSH-CAM's share of exact exchange comes from the electronic permittivity in r²SCAN, and wasn't made self-consistent. Fitted to the screening in the random-phase approximation on r²SCAN's bands, its inverse range is 1.53 Å⁻¹.", "The search can still miss a lower structure. In 91 settled defects of a random sample, twelve further random starting structures at each charge that they held lowered the least energy at some Fermi level by over 0.1 eV in 11, in r²SCAN's first supercell. The median of those falls was 0.4 eV (17% of the gap), and the largest 1.9 eV. Counting unstable charges too, 27 of 424 states fell by over 0.1 eV. This record's values include no such further random structures.", "At a charge of +1, the stage with random starts replaced the search's earlier state, for a gain of under 0.5 eV. That earlier state may not have gone on to any larger supercell or hybrid, where it could be the lower. ", "To scale any error here, 0.1 eV is 2.2% of this crystal's gap in HSE06. The tests and other runs of ours that the methods' notes cite mostly used earlier builds of the programs."], "on r²SCAN": ["Aligned by the mean electrostatic potential, HSE06's valence-band top lies 0.80 eV below r²SCAN's, and its conduction-band bottom 0.29 eV above r²SCAN's, whose gap is 3.54 eV with the supercell's settings. Unless it is said below, a deep level stays put while those edges move, so its depth changes by that edge's shift.", "With r²SCAN, VASP also relaxed the states that are stable or nearly so in a larger supercell, of 190 atoms whose images lie 13.3 Å apart, and corrected them likewise. That changed their energies by +0.14 eV at +3, +0.11 eV at +1, +0.06 eV at 0 with the hole trapped and −0.11 eV at −1. The results include those changes, while the structures are the first cell's. Any other charge takes the change of the nearest one that was repeated without a trapped carrier. Counting from the valence-band top, the first cell alone gave (+3/+1) at 0.13 eV; (+1/0) unsettled at 0.30 eV; (0/−1) at 1.43 eV. Not all of that is settled. A still larger cell might move (0/−1) and the formation energy by up to as much again, either way.", "The level (+1/0) isn't settled, since if the localised hole comes out too deep, it comes out too near the valence band. The crossing (+1/−1) doesn't depend on that, and lies 0.75 eV above the valence-band top. At the level (0/−1) the hole is localised on a pair of O that were 2.44 Å apart. Its energy is taken from the orbital that it empties, in the distorted cell with that orbital filled, since r²SCAN would spread it out, and moves with the valence-band top from r²SCAN to HSE06.", "At a charge of −1, it has 6 O at 2.14 to 2.31 Å, where Ga had 6 O at 1.93 to 2.07 Å. At a charge of +1, it has 6 O at 2.13 to 2.30 Å, where Ga had 6 O at 1.93 to 2.07 Å, and one O atom has moved 1.2 Å off its site, and two O have formed a bond of 1.49 Å. At a charge of +3, it has 6 O at 2.11 to 2.30 Å, where Ga had 6 O at 1.93 to 2.07 Å, and lies 0.3 Å off the site, and one O atom has moved 1.9 Å off its site, and two O have formed a bond of 1.45 Å. At a charge of 0 the defect has the localised hole. It is shared by two O, which close from 2.44 to 2.22 Å and hold 45% and 37% of its orbital.", "At a charge of 0 the defect can capture an electron from the conduction-band bottom, which frees 3.39 eV. The atoms then move, by 2.2 amu^½ Å in mass-weighted distance, and give 1.21 eV to phonons, so the emission peaks at 2.17 eV. That relaxation includes its change of −0.04 eV from the first supercell to the larger one in r²SCAN, since that cell changed the two charges' energies unequally. Of the first supercell's 1.25 eV, 0.39 eV is the correction for the cell's size, mostly for the ions' polarisation beyond it. The motion and its forces are only those within the cell. By the forces that set off that motion, the phonons' mean energy is 67 meV, and so the Huang–Rhys factor is 18. That makes the band 0.67 eV wide at half its height in the cold, and 0.73 eV at 300 K. The two states' parabolas cross 0.97 eV up, which is the classical barrier to capture without light. Any error in HSE06's gap passes into these energies. Stiff modes rule the phonons' mean energy, so the Huang–Rhys factor is a lower bound. In our tests of an earlier version of this method in GaN, emission peaks were 0.15 to 0.9 eV too low, or 4 to 26% of its gap.", "At a charge of +3, some of the holes are in a bond between the host's own O atoms. In r²SCAN the lowest such bond that we found in the perfect crystal, calculated likewise, has its own level (+2/0) 0.26 eV above the valence-band top. The defect's state in r²SCAN lies 0.31 eV higher than it would with such holes in such bonds far away, so they are taken as the host's, and that method counts no charge from +3 up. By this method a hole also traps itself in the perfect crystal, by 0.56 eV, so no more than the rest of its depth binds it to the defect. Whether a charge more positive than +1 is stable isn't known, since that turns on an energy that this method can't give.", "These numbers aren't settled, and are only for information. With the Fermi level at the valence-band top, the formation energy came out at 2.57 eV at a charge of +3. Counted from the valence-band top, the runs put the level (+3/+1) at 0.11 eV and the level (+1/0) at 0.26 eV.", "O₂ is taken as no richer than at 1000 K and 1 bar, and all else is at 0 K. With the Fermi level less than 0.34 eV below the conduction-band bottom its energy is below zero, so it would form until it had pushed the Fermi level back.", "HSE06 often makes so wide a gap too narrow, by a few tenths of an eV or, in the widest, by over 2 eV, so levels may lie further from one edge or both than is given, and one just inside the true gap may be missed. The edges' error also passes into the formation energies of charged states, and of those with a shallow or localised carrier.", "The chemical potentials rest on energies at 0 K in r²SCAN, by our DFT code, of the elements, the host and any competing phases, each relaxed within its symmetry and searched for lower magnetic states in small cells. Those phases were picked from lists of known and predicted crystals by earlier calculations and learned potentials' estimates, so one may have been missed. Unmeasured cells that seem to be only the host with a little of the guest weren't counted.", "By these energies, which may misrank them, this crystal lies at least 17 meV per atom above another form of its formula. Competing phases that are at least four fifths that formula were raised by as much for that part of their atoms, or that difference would count many times over.", "Between the charges +3 and +1 this Ca's Bader charge changes by only 0.01 e, so the carriers that make that difference probably lie mostly on the host's atoms.", "Between the charges +1 and −1 this Ca's Bader charge changes by only 0.01 e, so the carriers that make that difference probably lie mostly on the host's atoms.", "This Ca has no valence electron left to give once the defect's charge is −1, so at +1 and +3 the further holes are on the host's atoms."], "on HSE06": ["Our DFT code then relaxed the perfect cell and six of the defect's structures in HSE06, on the same lattice. The perfect cell's atoms hardly moved. The valence-band top and the gap of 4.64 eV are HSE06's by our DFT code for the crystal's own cell, whose atoms were relaxed likewise, but on a k-mesh and with its symmetry kept. That hardly changed the gap.", "At a charge of +2 the last holes include some on the host's atoms, up to 4.2 Å from the guest. Their level of 0.38 eV is hardly deeper, if at all, than that of a hole in the perfect crystal, which we estimate at 0.24 eV. So that charge isn't counted. Whether a charge more positive than +1 is stable isn't known.", "At each structure's end our DFT code searched for a lower electronic state, with the net spin free. The atoms were held in that search, so it can miss a state that is lower only once they have moved. For the states that count it found none more than 0.03 eV lower.", "With r²SCAN, VASP also relaxed the states that are stable or nearly so in a larger supercell, of 190 atoms whose images lie 13.3 Å apart, and corrected them likewise. That changed their energies by +0.14 eV at +3, +0.11 eV at +1, +0.06 eV at 0 and −0.11 eV at −1. HSE06 wasn't run in that cell, and its energies at those charges are given the same changes. A still larger cell might move a level by up to as much again, either way. Any other charge takes the change of the nearest one that was repeated without a trapped carrier. Where its own hole is spread and not trapped, that state takes the change of the one without it.", "As the Fermi level rises through the gap, the defect's charge seems to go from +2 to +1, then −1. (+2/+1) isn't settled, and came out 0.38 eV above the valence-band top and 4.26 eV below the conduction-band bottom. (+1/−1) lies 0.89 eV above the valence-band top and 3.75 eV below the conduction-band bottom. It takes more than one electron at once (negative U), and there the charge 0 lies 0.12 eV higher.", "Counting from the valence-band top, the study from r²SCAN's energies, in the same gap, has (+3/+1) at 0.11 eV; (+1/0) unsettled at 0.26 eV; (0/−1) at 1.25 eV. That study's energy at a charge of 0 isn't plain r²SCAN's, whose self-interaction tends to spread a carrier. The trapped hole's energy is taken from its orbital, as calculated in the same structure without that carrier. Not all of that study's levels are settled.", "At a charge of −1, it has 6 O at 2.12 to 2.30 Å, where Ga had 6 O at 1.93 to 2.07 Å. At a charge of +1, it has 6 O at 2.12 to 2.29 Å, where Ga had 6 O at 1.93 to 2.07 Å, and one O atom has moved 1.2 Å off its site, and two O have formed a bond of 1.45 Å. At a charge of +2, with one unpaired electron and 86% of the atoms' spin on two O, it has 6 O at 2.18 to 2.30 Å, where Ga had 6 O at 1.93 to 2.07 Å, and one O atom has moved 1.2 Å off its site, and two O have formed a bond of 1.45 Å.", "At a charge of +3 it can rearrange, but the best such structure that was found misses being stable by 0.01 eV where it comes nearest: it has 6 O at 2.10 to 2.29 Å, where Ga had 6 O at 1.93 to 2.07 Å, and lies 0.3 Å off the site, and one O atom has moved 1.9 Å off its site, and two O have formed a bond of 1.39 Å.", "The defect's own relaxation in HSE06 gained 0.12 eV at +3, 0.33 eV at +2, 0.08 eV at +1, 0.02 eV at 0 and 0.02 eV at −1. With self-interaction taken out, the study in r²SCAN traps a hole 1.25 eV from the valence-band top, at a charge of 0. Methods can differ by half an eV or more on such a carrier, even on one structure.", "The following capture's numbers are only for information, and aren't settled, since one of its two states isn't counted as stable. At a charge of 0 the defect can capture an electron from the conduction-band bottom, which frees 3.87 eV. The atoms then move, by 2.4 amu^½ Å in mass-weighted distance, and give 1.42 eV to phonons, so the emission peaks at 2.45 eV. Of that relaxation, 0.35 eV is the correction for the cell's size, mostly for the ions' polarisation beyond it. The motion and its forces are only those within the cell. By the forces that set off that motion, the phonons' mean energy is 67 meV, and so the Huang–Rhys factor is 21. That makes the band 0.73 eV wide at half its height in the cold, and 0.78 eV at 300 K. The two states' parabolas cross 1.1 eV up, which is the classical barrier to capture without light. Any error in HSE06's gap passes into these energies. This capture is at the level (0/−1), 0.76 eV above the valence-band top and 3.87 eV below the conduction-band bottom. That isn't among the levels above, since the state at a charge of 0 misses being stable by 0.12 eV where it comes nearest. In that state, with one unpaired electron and 85% of the atoms' spin on two O, it has 6 O at 2.13 to 2.34 Å, where Ga had 6 O at 1.93 to 2.07 Å.", "HSE06 often makes so wide a gap too narrow, by a few tenths of an eV or, in the widest, by over 2 eV, so levels may lie further from one edge or both than is given, and one just inside the true gap may be missed.", "The search can miss holes that are trapped on separate anions, and the hybrid was given a further start for them only where its notes say so, on one choice of atoms. So a state with several holes may lie lower than any here, by some tenths of an eV or more, which would move or add levels on the valence band's side.", "This Ca has no valence electron left to give once the defect's charge is −1, so at +1 the further holes are on the host's atoms."], "on DD-RSH-CAM": ["Our DFT code then relaxed the perfect cell and six of the defect's structures in DD-RSH-CAM, on the same lattice. The perfect cell's atoms moved by up to 0.01 Å, which gained 0.00 eV, and the defect's structures were given the same moves beforehand. The valence-band top and the gap of 5.89 eV are DD-RSH-CAM's by our DFT code for the crystal's own cell, whose atoms were relaxed likewise, but on a k-mesh and with its symmetry kept. That hardly changed the gap. DD-RSH-CAM's share of exact exchange falls from 100% at short range to 25% at long range, which is the inverse of the crystal's electronic permittivity, and is half way between at 0.3 Å.", "At a charge of +3, some of the holes are in a bond between the host's own O atoms. In DD-RSH-CAM the lowest such bond that we found in the perfect crystal, calculated likewise, has its own level (+2/0) 1.29 eV above the valence-band top. The defect's state in DD-RSH-CAM lies 0.47 eV higher than it would with such holes in such bonds far away, so they are taken as the host's, and that method counts no charge from +3 up. At a charge of +2 the last holes include some on the host's atoms, up to 4.2 Å from the guest. Their level of 1.27 eV is hardly deeper, if at all, than that of a hole in the perfect crystal, which we estimate at 1.29 eV. So that charge isn't counted. Whether a charge more positive than +1 is stable isn't known.", "At each structure's end our DFT code searched for a lower electronic state, with the net spin free. The atoms were held in that search, so it can miss a state that is lower only once they have moved. For the states that count it found none more than 0.03 eV lower.", "With r²SCAN, VASP also relaxed the states that are stable or nearly so in a larger supercell, of 190 atoms whose images lie 13.3 Å apart, and corrected them likewise. That changed their energies by +0.14 eV at +3, +0.11 eV at +1, +0.06 eV at 0 and −0.11 eV at −1. DD-RSH-CAM wasn't run in that cell, and its energies at those charges are given the same changes. A still larger cell might move a level by up to as much again, either way. Any other charge takes the change of the nearest one that was repeated without a trapped carrier. Where its own hole is spread and not trapped, that state takes the change of the one without it.", "As the Fermi level rises through the gap, the defect's charge seems to go from +3 to +2, then +1, then −1. (+3/+2) isn't settled, and came out 0.84 eV above the valence-band top and 5.05 eV below the conduction-band bottom. (+2/+1) isn't settled, and came out 1.27 eV above the valence-band top and 4.63 eV below the conduction-band bottom. (+1/−1) lies 1.81 eV above the valence-band top and 4.08 eV below the conduction-band bottom. It takes more than one electron at once (negative U), and there the charge 0 lies 0.13 eV higher.", "Counting from the valence-band top, the study from r²SCAN's energies, in HSE06's gap of 4.6 eV, has (+3/+1) at 0.11 eV; (+1/0) unsettled at 0.26 eV; (0/−1) at 1.25 eV. That puts (+3/+1) 4.53 eV and (0/−1) 3.39 eV below HSE06's conduction-band bottom. That study's energy at a charge of 0 isn't plain r²SCAN's, whose self-interaction tends to spread a carrier. The trapped hole's energy is taken from its orbital, as calculated in the same structure without that carrier. Not all of that study's levels are settled.", "At a charge of −1, it has 6 O at 2.13 to 2.30 Å, where Ga had 6 O at 1.93 to 2.07 Å. At a charge of +1, it has 6 O at 2.13 to 2.31 Å, where Ga had 6 O at 1.93 to 2.07 Å, and one O atom has moved 1.2 Å off its site, and two O have formed a bond of 1.42 Å. At a charge of +2, with one unpaired electron and 89% of the atoms' spin on two O, it has 6 O at 2.17 to 2.28 Å, where Ga had 6 O at 1.93 to 2.07 Å, and one O atom has moved 1.2 Å off its site, and two O have formed a bond of 1.43 Å. At a charge of +3, it has 6 O at 2.11 to 2.30 Å, where Ga had 6 O at 1.93 to 2.07 Å, and lies 0.3 Å off the site, and one O atom has moved 1.9 Å off its site, and two O have formed a bond of 1.38 Å.", "The defect's own relaxation in DD-RSH-CAM gained 0.25 eV at +3, 0.51 eV at +2, 0.16 eV at +1, 0.06 eV at 0 and 0.02 eV at −1. With self-interaction taken out, the study in r²SCAN traps a hole 1.25 eV from the valence-band top, at a charge of 0. Methods can differ by half an eV or more on such a carrier, even on one structure.", "The following capture's numbers are only for information, and aren't settled, since one of its two states isn't counted as stable. At a charge of 0 the defect can capture an electron from the conduction-band bottom, which frees 4.22 eV. The atoms then move, by 2.5 amu^½ Å in mass-weighted distance, and give 1.62 eV to phonons, so the emission peaks at 2.60 eV. Of that relaxation, 0.36 eV is the correction for the cell's size, mostly for the ions' polarisation beyond it. The motion and its forces are only those within the cell. By the forces that set off that motion, the phonons' mean energy is 69 meV, and so the Huang–Rhys factor is 23. That makes the band 0.79 eV wide at half its height in the cold, and 0.84 eV at 300 K. The two states' parabolas cross 1.0 eV up, which is the classical barrier to capture without light. Any error in DD-RSH-CAM's gap passes into these energies. This capture is at the level (0/−1), 1.68 eV above the valence-band top and 4.22 eV below the conduction-band bottom. That isn't among the levels above, since the state at a charge of 0 misses being stable by 0.13 eV where it comes nearest. In that state, with one unpaired electron and 89% of the atoms' spin on two O, it has 6 O at 2.14 to 2.34 Å, where Ga had 6 O at 1.93 to 2.07 Å.", "In our tests on oxides of Zn, Cd or main-group metals, DD-RSH-CAM's gap was usually wider than the measured one, in nine of them by 0.7 eV on average. So this gap may be too wide, and levels may lie nearer one edge or both than is given.", "The search can miss holes that are trapped on separate anions, and the hybrid was given a further start for them only where its notes say so, on one choice of atoms. So a state with several holes may lie lower than any here, by some tenths of an eV or more, which would move or add levels on the valence band's side.", "This Ca has no valence electron left to give once the defect's charge is −1, so at +1 and +3 the further holes are on the host's atoms."]}, "run_times": ["HSE06 single point, with a search for lower states, in our DFT code, 2 runs (80 atoms): 110 to 212 s each on 8 vCPUs (AMD EPYC).", "HSE06 relaxation, with a search for lower states, in our DFT code, 7 runs (80 atoms): 111 to 1,798 s each on 8 vCPUs (AMD EPYC, Intel Xeon).", "HSE06 band edges of the host in our DFT code (10 atoms): 11 s on 16 vCPUs (AMD EPYC).", "HSE06 relaxation of the host's own cell in our DFT code (10 atoms): 19 s on 8 vCPUs (AMD EPYC).", "DD-RSH-CAM single point, with a search for lower states, in our DFT code, 2 runs (80 atoms): 212 to 341 s each on 8 vCPUs (AMD EPYC, Intel Xeon).", "DD-RSH-CAM relaxation, with a search for lower states, in our DFT code, 7 runs (80 atoms): 235 to 6,028 s each on 8 vCPUs (AMD EPYC, Intel Xeon).", "DD-RSH-CAM band edges of the host in our DFT code (10 atoms): 16 s on 16 vCPUs (AMD EPYC).", "DD-RSH-CAM relaxation of the host's own cell in our DFT code (10 atoms): 51 s on 8 vCPUs (AMD EPYC).", "DD-RSH-CAM band edges of the host in our DFT code (10 atoms): 34 s on 8 vCPUs (AMD EPYC).", "HSE06 single point of a reference in our DFT code, 2 runs (1 to 4 atoms): 13 to 37 s each on 8 vCPUs (AMD EPYC).", "r²SCAN single point, with a search for lower states, in our DFT code, 5 runs (80 atoms): 33 to 181 s each on 8 vCPUs (AMD EPYC, Intel Xeon).", "r²SCAN single point of a reference in our DFT code, 2 runs (1 to 4 atoms): 3 to 4 s each on 8 vCPUs (AMD EPYC)."]}